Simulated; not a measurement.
{"formula": "C17H15ClO5", "space_group": "P-1", "property": "spin–orbit splittings at the band edges", "method": {"name": "r²SCAN with spin–orbit coupling", "program": "dft", "known_error": "In our tests on 11 semiconductors with no atom heavier than tellurium, r²SCAN's split-off energies were typically 5% under the measured ones (in Carrier and Wei, arXiv:cond-mat/0403409), while its gaps are usually too narrow, and its spin splittings have had only one test against measurement (Sakano et al., arXiv:1205.3005)."}, "notes": ["The bands, and so the gap, were made self-consistent with spin–orbit coupling, with no atom moved.", "The crystal has an inversion, which with time reversal keeps every level twofold, so no band's spins are split.", "Coordinates of k are in the reciprocal axes of the conventional cell.", "The remaining notes are on the crystal's structure and ground state.", "In a crystal of molecules, the gap in r²SCAN+rVV10 was typically 35 to 45% narrower than by G₀W₀ in our tests."], "values": {"r²SCAN_gap_without_the_coupling_eV": 2.42, "r²SCAN_gap_with_the_coupling_eV": 2.42, "valence_top_at": "zone-boundary point k = (0, 0.5, 0)", "conduction_bottom_at": "zone-boundary point k = (0, 0.5, 0)", "valence_spin_splitting_meV": 0, "valence_spin_splitting_coefficient_α_eV_Å": 0, "conduction_spin_splitting_meV": 0, "conduction_spin_splitting_coefficient_α_eV_Å": 0}, "structure": {"cell": {"a": 8.035, "b": 8.916, "c": 10.522, "alpha": 85.33, "beta": 75.86, "gamma": 82.36}, "sites": [["C", "2i", 0.021, 0.2086, 0.3982], ["C", "2i", 0.0338, 0.9899, 0.7228], ["C", "2i", 0.0881, 0.8919, 0.6208], ["C", "2i", 0.0976, 0.7365, 0.9644], ["C", "2i", 0.1289, 0.0119, 0.1927], ["C", "2i", 0.1882, 0.6818, 0.4227], ["C", "2i", 0.1836, 0.9147, 0.0797], ["C", "2i", 0.189, 0.2083, 0.3147], ["C", "2i", 0.175, 0.489, 0.7852], ["C", "2i", 0.1978, 0.5887, 0.998], ["C", "2i", 0.2418, 0.111, 0.2123], ["C", "2i", 0.2443, 0.4749, 0.8961], ["C", "2i", 0.2294, 0.384, 0.6888], ["C", "2i", 0.3671, 0.3521, 0.9103], ["C", "2i", 0.3543, 0.2652, 0.7055], ["C", "2i", 0.4225, 0.2461, 0.8158], ["C", "2i", 0.4595, 0.3033, 0.2743], ["H", "2i", 0.0252, 0.2835, 0.0544], ["H", "2i", 0.1193, 0.0671, 0.7378], ["H", "2i", 0.0772, 0.5813, 0.7727], ["H", "2i", 0.1729, 0.7896, 0.8753], ["H", "2i", 0.1921, 0.5966, 0.3535], ["H", "2i", 0.2099, 0.7911, 0.3704], ["H", "2i", 0.215, 0.8946, 0.5559], ["H", "2i", 0.1761, 0.3924, 0.603], ["H", "2i", 0.2869, 0.6484, 0.4785], ["H", "2i", 0.3683, 0.1107, 0.1457], ["H", "2i", 0.4217, 0.3419, 0.9952], ["H", "2i", 0.4687, 0.3428, 0.1722], ["H", "2i", 0.4836, 0.6195, 0.6781], ["H", "2i", 0.5165, 0.1507, 0.8278], ["H", "2i", 0.4727, 0.8112, 0.7211], ["O", "2i", 0.0195, 0.6894, 0.5085], ["O", "2i", 0.0551, 0.836, 0.0685], ["O", "2i", 0.2416, 0.5672, 0.1015], ["O", "2i", 0.2841, 0.3081, 0.3445], ["O", "2i", 0.324, 0.9058, 0.0026], ["Cl", "2i", 0.4287, 0.135, 0.5849]], "relaxed_in": "r²SCAN+rVV10", "starting_structure": "a measured one from the Crystallography Open Database"}, "ground_state": {"method": "r²SCAN+rVV10", "program": "dft", "energy_above_hull_meV_per_atom": 249, "magnetic_order": "none"}, "notes_on_the_results": {"notes": ["Without the coupling, neither edge is a threefold level that lies clear of the other bands, so no split-off energy is given.", "The remaining notes are on the crystal's structure and ground state.", "Its volume ends 8% smaller than in the measured structure from which it began. The calculation leaves out thermal and zero-point expansion."]}, "run_times": {"this_property": ["r²SCAN single point, 2 runs (76 atoms): 25 s (18 k-points) and 48 s (60 k-points) on 16 vCPUs (Intel Xeon).", "r²SCAN single point with band energies, 2 runs (76 atoms, 18 k-points): 7 s (bands at 16 k-points) and 15 s (bands at 68 k-points) on 16 vCPUs (AMD EPYC).", "r²SCAN+SOC single point with band energies (76 atoms, 18 k-points, with a search for the band edges over many further k-points): 77 s on 16 vCPUs (Intel Xeon).", "Together these used 46 vCPU-minutes."]}}